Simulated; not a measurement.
{"series": "Y on Bi's site in different crystals", "what_changes": "the host, in order of its band gap", "about": "These values are gathered from the members' own records, and the series may have further members that aren't given here. A pair of members is compared in the methods that have both. The methods disagree on it if two put it in opposite orders, each by more than any stated margin, and it's otherwise too close to tell if one is within that margin. Signs are counted likewise. A percentage is null where the mean size is within the margin. Agreement between methods doesn't show that they're right.", "quantities": [{"quantity": "formation energy from the elements at 0 K, with the Fermi level in mid-gap, in eV", "methods_and_checks": ["The guest comes from its element at 0 K, and any atom that it replaces returns to its own, so no compound limits their chemical potentials. The Fermi level is in the middle of HSE06's gap, and each method has its own lowest charge there. The elements have r²SCAN's structures and magnetic orders in each method, but for weak moments and moves worth under 0.05 eV, and any change that r²SCAN found in a larger supercell is added in each. Unless it's noted otherwise, the r²SCAN and rev-vdW-DF2 values are VASP's, shifted by our DFT code's difference from it on single points in r²SCAN. The HSE06 value comes from the same code and supercells as its levels, with no dispersion forces. The rev-vdW-DF2 value comes from single points in VASP on r²SCAN's structures and spins, at each charge within 0.5 eV of the lowest in r²SCAN. HSE06's and rev-vdW-DF2's formation energies haven't been checked against measurements."], "members": [{"member": "BiSbTe3 (P2/m)", "note": "HSE06's value rests on elemental Y, and a hybrid is poorly suited to a metal with partly filled d bands.", "r²SCAN+rVV10": -3.34, "HSE06": -3.45, "rev-vdW-DF2": -2.85}, {"member": "Bi2Se3 (R-3m)", "note": "HSE06's value rests on elemental Y, and a hybrid is poorly suited to a metal with partly filled d bands.", "r²SCAN+rVV10": -4.22, "HSE06": -4.34, "rev-vdW-DF2": -3.72}, {"member": "Bi2Te3 (R-3m)", "note": "HSE06's value rests on elemental Y, and a hybrid is poorly suited to a metal with partly filled d bands.", "r²SCAN+rVV10": -3.35, "HSE06": -3.46, "rev-vdW-DF2": -2.8}, {"member": "SrBi2Ta2O9 (Cmc2_1)", "r²SCAN": -5.95, "rev-vdW-DF2": -5.56}], "agreement": {"margin": 0.1, "all methods": {"on_each_member's_sign": {"agree": 4, "disagree": 0}, "on_each_pair's_order": {"agree": 2, "disagree": 0, "too_close_to_tell": 1}}, "r²SCAN+rVV10 against rev-vdW-DF2": {"on_each_member's_sign": {"agree": 3, "disagree": 0}, "on_each_pair's_order": {"agree": 2, "disagree": 0, "too_close_to_tell": 1}, "mean_difference": -0.513, "mean_absolute_difference_as_percent_of_the_mean_size": 16.4, "mean_absolute_difference_in_changes_between_members_as_percent_of_their_mean_size": 6.5}, "HSE06 against rev-vdW-DF2": {"on_each_member's_sign": {"agree": 3, "disagree": 0}, "on_each_pair's_order": {"agree": 2, "disagree": 0, "too_close_to_tell": 1}, "mean_difference": -0.627, "mean_absolute_difference_as_percent_of_the_mean_size": 20.1, "mean_absolute_difference_in_changes_between_members_as_percent_of_their_mean_size": 6.5}}}]}